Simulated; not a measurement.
{"property": "capture of carriers at a defect's level", "host": "silicon", "formula": "Si", "space_group": "Fd-3m", "defect": "Au on a site of Si next to an interstitial Mn", "symbol": "Au_Si–Mn_i", "level": "(+1/0)", "series": ["Capture at the levels of Au_Si–Mn_i in silicon", "Capture at the (+1/0) level of Au_Si in silicon, alone and with a neighbouring defect", "Capture at the (+1/0) level of Mn_i in silicon, alone and with a neighbouring defect"], "method": "Every value is calculated by DFT, and not measured, in our plane-wave PAW DFT code. Each is under its method's name: the screened hybrid HSE06; DD-r²SCAN, which is r²SCAN with a share of 1/ε∞ = 0.089 of unscreened exact exchange; the middle-range hybrid HISS; or plain r²SCAN, whose gap is too narrow. The cell has 216 sites, on r²SCAN's lattice, with a shifted 2×2×2 k-mesh and smooth cutoffs centred on 360 eV (HSE06 and HISS) and 480 eV (DD-r²SCAN and r²SCAN). Each charge's start came from a search of many sites, shapes and spins in r²SCAN and HSE06, on an earlier build. HSE06 relaxed those starts. To find two states that a downhill path joins, one charge's structure is then given the other charge and relaxed. Each method relaxed both states at those spins, and followed each along the line through the minima, with closed shells kept unpolarised. Lower electronic states were searched for at both minima's structures, and not at the other points. The points take a looser SCF tolerance than the default, which moved a test's energy by under 0.2 meV. Where the carrier leaves its orbital on the defect, the difference of the two curves is extended as a straight line. Levels have Kumagai and Oba's correction (Phys. Rev. B 89, 195205), and count from that method's own band edges. Cross-sections follow Alkauskas, Yan and Van de Walle (Phys. Rev. B 90, 075202), on each method's anharmonic curves. All take HSE06's electron–phonon coupling with the bands within 26 meV of the edge, uncorrected for the cell's charge, and a point charge's Sommerfeld factor at HSE06's harmonic mean mass. That analysis is by our own code. There is no spin–orbit coupling, dispersion term, vibrational entropy or narrowing of the gap by vibrations.", "lab_check": {"result": "This kind missed most of the marks that were set before it was compared with measurements. Only its levels passed. The figures are HSE06's, mostly for Si, Ge and GaN, and no gate oxide or silicon nitride was checked.", "levels": "Passed in HSE06 and DD-r²SCAN, and missed in the other two. 55 of 57 were found, and missed by 0.13 eV on average (10% of the gap), and by up to 0.67. DD-r²SCAN's missed by 0.13, HISS's by 0.18 and r²SCAN's by 0.28. Differences within a host missed by 0.14 eV, which is 90% of their mean size, though those over 0.2 eV had the right sign in 93% of pairs. The only three in oxides (Ga₂O₃ and ZnO) were all about 0.4 eV too shallow (34 to 71% of their depth). HSE06's gaps of GaN and AlN are 8% too narrow, and the other hybrids' 5 to 16% too wide. Oxides' gaps may be further off.", "relaxation_energies": "Missed. 20 were too large by 0.17 eV on average (53% of the measured mean), as an offset and not a factor, and the other hybrids' were larger still. In GaN about 0.07 eV of that comes from how the measured ones are defined. Changes within a host were good to 28%, and those over 0.1 eV had the right sign in 96% of pairs. Ten phonon energies were 37% too low, largely as they leave out the ions beyond the cell.", "light": "Missed. All 16 energies were too low, by 0.45 eV on average (17%; DD-r²SCAN's missed by 12% and HISS's by 11%) and by up to 1.3 in ZnO, though changes over 0.2 eV within a host all had the right sign. Ten widths in GaN were within 11% on average, but their order was unreliable.", "cross_sections": "Missed badly. 30 of 44 got a value. The 16 that release under three times their relaxation energy were off by a median factor of 10, and by up to 10⁵. The other 14 were off by a median factor of about 6,000, and by up to 10¹⁰ or more, nearly all too low, as were all 7 at attractive centres.", "barriers": "Missed. The cross-sections' own had a value for only 11, which missed by 0.02 eV on average, or as much as their size. Of the 16 classical barriers on the curves, 8 were under 0.1 eV, and the rest were 0.12 to 2.3 eV. So a high barrier or a small cross-section here doesn't show that the real capture is slow."}, "known_error": "A random sample, of 69 levels of 25 defects, was repeated in HSE06 in a cell about twice as large, at one k-point. In gaps over 2 eV the levels moved by 0.3% of the gap on average, the relaxation energies by 1.5% of their mean and the barriers by 5% of theirs. In narrower gaps those were 1.3%, 7% and 27%, the last mostly in a few cases. Cross-sections typically moved under twofold, but at worst by over 10⁵ (in Ge). By the later, fuller set of those repeats, about one in nine distances between the minima, and one in seven Huang–Rhys factors, moved by 10% or more. Searching 26 crossings in all coordinates changed their barriers by about 20% of their mean, and lowered 5 by over 0.1 eV. In a small cell, VASP's HSE06 repeated 172 sums of the two relaxation energies to 0.3% of their mean in the wider gaps, and to 0.5% in the narrower. In one more it ended in another electronic state, and was 55% higher. A barrier that rests on an extended curve is rough. Searching 61 defects again, with three times the random moves, found a lower state at 7 of their 183 stable charges (4%).", "definitions": "Q is the mass-weighted distance along the straight line from the higher charge's minimum (x = 0) to the lower's (x = 1). A charge's relaxation energy is its energy at the other's structure above its own minimum. Its phonon energy is from the cell's curvature along Q about that minimum, and its Huang–Rhys factor counts the phonons in its relaxation. A barrier on the curves is the least classical energy at which the two states meet, with the carrier at its band's edge. Tunnelling or a crossing off the line can make a real activation energy far lower, and a repulsive centre's field adds to it. Marcus's is (released − λ)²/4λ, for the mean relaxation energy λ, where the two are within twofold. A capture is inverted if it releases more than the final charge's relaxation energy. Light's energies are vertical ones, between the level and that band's edge. They're given where they lie in the gap and both charges keep the carrier on the defect, and don't show that it glows. A width is at half height, for a Gaussian. It takes one vibration along the line for all those in the cell, and so is narrower than they would give wherever soft and stiff ones both take part. A cross-section is for direct capture by many phonons alone, into one final structure, and is the coefficient over √(3kT/m), with the density-of-states mass. It leaves out capture through excited or hydrogen-like states, other vibrations, Auger capture and light, so a real one can be far larger. The carrier is taken to be in its band, though many oxides trap holes by themselves. A host's atom between the sites, with an empty site beside it, has sometimes just swung aside by about 1 Å, with its bonds whole. A small v is a vacancy.", "notes_with_values_in_HSE06_unless_they_name_another_method": ["Some of these results are doubtful; see the notes after them."], "band_gap_eV": {"HSE06": 1.14, "DD-r²SCAN": 1.15, "HISS": 1.42, "r²SCAN": 0.77}, "level_above_valence_band_eV": {"HSE06": 0.46, "DD-r²SCAN": 0.47, "HISS": 0.61, "r²SCAN": 0.31}, "distance_between_the_minima_u½Å": {"HSE06": 1.48, "DD-r²SCAN": 1.54, "HISS": 1.53, "r²SCAN": 1.41}, "longest_move_of_an_atom_Å": {"HSE06": 0.08, "DD-r²SCAN": 0.08, "HISS": 0.08, "r²SCAN": 0.07}, "states": [{"charge": 1, "net_spin_μB": 3, "structure_in_HSE06": "One Au lies on a 4-fold site of Si, with 4 Si at 2.34 to 2.50 Å and 1 Mn at 2.57 Å. One Mn lies between the sites, with 9 Si at 2.51 to 2.77 Å and 1 Au at 2.57 Å. Those two atoms are 2.57 Å apart.", "relaxation_energy_eV": {"HSE06": 0.1, "DD-r²SCAN": 0.1, "HISS": 0.11, "r²SCAN": 0.07}, "phonon_energy_meV": {"HSE06": 19, "DD-r²SCAN": 19, "HISS": 20, "r²SCAN": 18}, "Huang_Rhys_factor": {"HSE06": 5.1, "DD-r²SCAN": 5.3, "HISS": 5.6, "r²SCAN": 4.2}}, {"charge": 0, "net_spin_μB": 4, "structure_in_HSE06": "One Au lies on a 4-fold site of Si, with 4 Si at 2.33 to 2.47 Å and 1 Mn at 2.54 Å. One Mn lies between the sites, with 9 Si at 2.50 to 2.77 Å and 1 Au at 2.54 Å. Those two atoms are 2.54 Å apart.", "relaxation_energy_eV": {"HSE06": 0.09, "DD-r²SCAN": 0.09, "HISS": 0.11, "r²SCAN": 0.06}, "phonon_energy_meV": {"HSE06": 19, "DD-r²SCAN": 18, "HISS": 20, "r²SCAN": 17}, "Huang_Rhys_factor": {"HSE06": 4.9, "DD-r²SCAN": 5.0, "HISS": 5.5, "r²SCAN": 3.4}}], "electron_capture": {"reaction": "Au_Si–Mn_i(+1) + e⁻ → Au_Si–Mn_i(0)", "centre": "attractive", "energy_released_eV": {"HSE06": 0.68, "DD-r²SCAN": 0.68, "HISS": 0.82, "r²SCAN": 0.46}, "barrier_rests_on_an_extended_curve_in": "HSE06, DD-r²SCAN, HISS and r²SCAN", "barrier_on_the_curves_eV": {"HSE06": 0.96, "DD-r²SCAN": 0.96, "HISS": 1.15, "r²SCAN": "0.8 to 1.3, by where the extension begins"}, "Marcus's_barrier_eV": {"HSE06": 0.88, "DD-r²SCAN": 0.91, "HISS": 1.14, "r²SCAN": 0.59}, "emitted_light_eV": {"HSE06": 0.58, "DD-r²SCAN": 0.59, "HISS": 0.71, "r²SCAN": 0.4}, "its_width_at_0_K_eV": {"HSE06": 0.1, "DD-r²SCAN": 0.09, "HISS": 0.11, "r²SCAN": 0.05}, "absorbed_light_that_frees_the_carrier_eV": {"HSE06": 0.77, "DD-r²SCAN": 0.78, "HISS": 0.93, "r²SCAN": 0.53}, "doubts_on_the_cross_section": "In HSE06 the capture releases over three times its relaxation energy, where one vibration gives far too little, and other routes usually take over. An attractive centre often captures much faster through its hydrogen-like states.", "direct_multiphonon_cross_section_at_300_K_cm²": {"HSE06": "under 1e-24", "DD-r²SCAN": "under 1e-24", "HISS": "under 1e-24"}, "in_HSE06": {"coupling_eV_per_u½Å": 0.0031, "coupling_taken_at": "Au_Si–Mn_i(0)", "Sommerfeld_factor_at_300_K": 7.4}}, "hole_capture": {"reaction": "Au_Si–Mn_i(0) + h⁺ → Au_Si–Mn_i(+1)", "centre": "neutral", "energy_released_eV": {"HSE06": 0.46, "DD-r²SCAN": 0.47, "HISS": 0.61, "r²SCAN": 0.31}, "barrier_rests_on_an_extended_curve_in": "HSE06, DD-r²SCAN, HISS and r²SCAN", "barrier_on_the_curves_eV": {"HSE06": 0.38, "DD-r²SCAN": 0.38, "HISS": 0.51, "r²SCAN": "0.2 to 0.5, by where the extension begins"}, "Marcus's_barrier_eV": {"HSE06": 0.36, "DD-r²SCAN": 0.37, "HISS": 0.56, "r²SCAN": 0.24}, "emitted_light_eV": {"HSE06": 0.37, "DD-r²SCAN": 0.37, "HISS": 0.49, "r²SCAN": 0.24}, "its_width_at_0_K_eV": {"HSE06": 0.1, "DD-r²SCAN": 0.1, "HISS": 0.11, "r²SCAN": 0.09}, "absorbed_light_that_frees_the_carrier_eV": {"HSE06": 0.56, "DD-r²SCAN": 0.56, "HISS": 0.71, "r²SCAN": 0.37}, "doubts_on_the_cross_section": "In HSE06 the capture releases over three times its relaxation energy, where one vibration gives far too little, and other routes usually take over.", "direct_multiphonon_cross_section_at_300_K_cm²": {"HSE06": 8.5e-19, "DD-r²SCAN": 7.5e-19, "HISS": 1.8e-20}, "its_range_among_the_hybrids_in_decades": 1.7, "in_HSE06": {"coupling_eV_per_u½Å": 0.023, "coupling_taken_at": "Au_Si–Mn_i(0)", "Sommerfeld_factor_at_300_K": 1.0, "coefficient_at_300_K_cm³_per_s": 1.3e-11, "cross_section_cm²": {"150 K": 1.6e-20, "450 K": 9.3e-18}, "its_activation_energy_near_300_K_eV": 0.16}}, "agreement_between_methods": {"the_level_lies": {"in the gap's lower half": "HSE06, DD-r²SCAN, HISS and r²SCAN"}, "the_lower_barrier_on_the_curves_is": {"the hole's": "HSE06, DD-r²SCAN and HISS"}, "the_electron's_capture_is": {"inverted": "HSE06, DD-r²SCAN, HISS and r²SCAN"}, "the_hole's_capture_is": {"inverted": "HSE06, DD-r²SCAN, HISS and r²SCAN"}, "range_of_λ_among_the_hybrids_as_percent_of_its_mean": 16}, "atoms_in_HSE06": {"orbital_that_takes_the_carrier": "By Löwdin's projections at x = 0.5 and one k-point, which can make like atoms differ, it has 30% on Si3 (mostly p), 9% on Au1 (mostly d), 8% on Si4 (mostly p) and 7% on Si2 (mostly p), and 12% on the half of the atoms that is furthest from the defect.", "bonds_and_near_distances_that_change_most_Å_from_+1_to_0": ["Si3–Au1 2.497 → 2.442", "Si3–Mn1 2.725 → 2.766", "Si9–Mn1 2.765 → 2.734", "Si4–Au1 2.497 → 2.467", "Si10–Mn1 2.765 → 2.735", "Au1–Mn1 2.574 → 2.544"], "columns": "atom | place at x = 0, in Å from the defect's middle | move to x = 1, in Å | moments at x = 0 and 1, in μB", "nearest_atoms": ["Mn1 | 0.74 -0.74 0.74 | -0.01 -0.01 0.01 | 3.90 3.95", "Au1 | -0.74 0.74 -0.74 | -0.02 -0.04 0.04 | -0.28 -0.12", "Si1 | -2.09 2.09 -2.09 | 0.03 -0.02 0.02 | -0.04 -0.02", "Si2 | 0.79 -0.79 -1.98 | 0.02 0.08 0.00 | -0.14 -0.09", "Si3 | -1.98 -0.79 0.79 | -0.05 0.02 -0.02 | -0.14 0.04", "Si4 | 0.79 1.98 0.79 | 0.02 0.00 -0.08 | -0.14 -0.08", "Si5 | 2.20 0.69 2.20 | 0.00 0.02 -0.03 | 0.06 0.06", "Si6 | -0.69 -2.20 2.20 | -0.05 0.01 -0.01 | 0.06 0.08", "Si7 | 2.20 -2.20 -0.69 | 0.00 0.03 -0.02 | 0.06 0.06", "Si8 | 3.51 -0.75 0.75 | 0.00 0.00 0.00 | 0.04 0.04", "Si9 | 0.75 -0.75 3.51 | -0.01 0.00 -0.02 | 0.04 0.04", "Si10 | 0.75 -3.51 0.75 | -0.01 0.02 0.00 | 0.04 0.04"]}, "curves_in_HSE06": {"columns": "x | Q in u½Å | the cell's energy in eV above its own minimum, of Au_Si–Mn_i(+1) | of Au_Si–Mn_i(0). Brackets mark a point that the curve leaves out, as one charge's electrons are changing their state there or before it, and a dash one that wasn't obtained.", "points": ["-5.33 | -7.88 | 2.587 | –", "-3.86 | -5.71 | 1.390 | –", "-2.50 | -3.70 | 0.594 | –", "-1.19 | -1.77 | 0.138 | (0.244)", "0.00 | 0.00 | 0.000 | 0.093", "0.25 | 0.37 | 0.006 | 0.052", "0.50 | 0.74 | 0.025 | 0.023", "0.75 | 1.11 | 0.055 | 0.006", "1.00 | 1.48 | 0.098 | 0.000", "2.22 | 3.28 | 0.478 | 0.144", "3.48 | 5.15 | (0.970) | 0.606", "4.74 | 7.02 | – | 1.404", "6.07 | 8.98 | – | 2.600"]}, "host_crystal": {"primitive_cell_Å": ["0.0000 2.7221 -2.7221", "-2.7221 -2.7221 0.0000", "0.0000 2.7221 2.7221"], "supercell_matrix": [[-3, -6, -3], [-3, 0, 3], [-3, 0, -3]], "nearest_image_Å": 16.3, "means_over_directions_in_HSE06": {"optical_permittivity": 11.22, "static_permittivity": 11.2}, "masses_of_one_band_and_valley_in_HSE06": {"electron": {"density_of_states": 0.32, "harmonic_mean": 0.26}, "hole": {"density_of_states": 0.57, "harmonic_mean": 0.22}}}, "notes_on_the_results": {"notes_with_values_in_HSE06_unless_they_name_another_method": ["Au_Si–Mn_i(+1) has opposed moments, and may be a broken-symmetry stand-in for its true spin state.", "In r²SCAN the range of the hole's barrier includes an extension from a point at which two orbitals seem to mix, which tends to be too high."]}, "run_times": ["HSE06 relaxation and search for lower electronic states in our DFT code, 3 runs (217 atoms): 40 to 43 s each on one H100.", "HSE06 in our DFT code: both charges' relaxations, the points of both curves, and the searches for lower electronic states (217 atoms): 429 s on one H100.", "HSE06 relaxation of the perfect supercell, and band edges in the primitive cell, in our DFT code (216 atoms): 15 s on one H200.", "HSE06 electron–phonon couplings with the band edges in our DFT code (217 atoms): 219 s on one H100.", "DD-r²SCAN in our DFT code: both charges' relaxations, the points of both curves, and the searches for lower electronic states (217 atoms): 979 s on one H100.", "DD-r²SCAN relaxation of the perfect supercell, and band edges in the primitive cell, in our DFT code (216 atoms): 21 s on one H100.", "HISS in our DFT code: both charges' relaxations, the points of both curves, and the searches for lower electronic states (217 atoms): 530 s on one H100.", "HISS relaxation of the perfect supercell, and band edges in the primitive cell, in our DFT code (216 atoms): 27 s on one H200.", "r²SCAN in our DFT code: both charges' relaxations, the points of both curves, and the searches for lower electronic states (217 atoms): 5,048 s on 32 vCPUs (AMD EPYC 9755).", "r²SCAN relaxation of the perfect supercell, and band edges in the primitive cell, in our DFT code (216 atoms): 62 s on 32 vCPUs (AMD EPYC)."]}